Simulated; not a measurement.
{"formula": "Ca3La2Au4", "space_group": "P2_1/c", "property": "plasma frequency and Fermi velocity", "method": {"name": "r²SCAN", "program": "The DFT code and BoltzTraP2 26.3.1", "known_error": "In our tests on 28 metals, its plasma frequencies missed the measured ones by 13% in the median and were mostly too high, most of all in the magnets Fe and FeSn, at 1.7 and 2.6 times the measured."}, "notes": ["BoltzTraP2 interpolated the bands from 2382 irreducible k-points. The sums over the Fermi surface are at 300 K, without spin–orbit coupling. The plasma frequency is Drude's, unscreened. All electrons are taken to have one mean free path λ, which isn't calculated. Correlations that make electrons heavier are left out."], "structure": {"cell": {"a": 8.168, "b": 8.274, "c": 7.63, "beta": 110.06}, "sites": [["Ca", "2a", 0, 0, 0], ["Ca", "4e", 0.2515, 0.1745, 0.7575], ["La", "4e", 0.3093, 0.6742, 0.9516], ["Au", "4e", 0.0198, 0.6343, 0.1328], ["Au", "4e", 0.4235, 0.0301, 0.1547]], "relaxed_in": "r²SCAN", "starting_structure": "a calculated one from the Alexandria database"}, "values": {"plasma_frequency_eV": 1.92, "rms_fermi_velocity_1e5_m_per_s": 2.36, "resistivity_times_mean_free_path_1e-16_ohm_m2": 34.0, "lowest_plasma_frequency_eV": 1.83, "highest_plasma_frequency_eV": 2.03, "resistivity_times_mean_free_path_along_best_axis_1e-16_ohm_m2": 31.5, "resistivity_times_mean_free_path_along_worst_axis_1e-16_ohm_m2": 36.3}, "ground_state": {"method": "r²SCAN", "program": "dft", "energy_above_hull_meV_per_atom": 16, "magnetic_order": "none"}, "notes_on_the_results": {"notes": ["The plasma frequency is 2.03 eV at 12° from a, 1.90 along b and 1.83 at 12° from the normal to the ab plane, with a root mean square of 1.92. On their own k-mesh, these sums have 0.68 states per eV and atom at the Fermi level.", "The resistivity times λ is 31.5 × 10⁻¹⁶ Ω m² at 19° from a, 34.5 along b and 36.3 at 19° from the normal to the ab plane, with a harmonic mean of 34.0."]}, "run_times": {"this_property": ["r²SCAN single point with band energies, 11 runs (18 atoms, 96 k-points): from 44 s (bands at 52 k-points) to 4.1 min (bands at 936 k-points) on 16 vCPUs (Intel Xeon), summing to 23 min.", "BoltzTraP2, band interpolation and Boltzmann transport, 5 runs (18 atoms): from 3 s (9 bands, 52 irreducible k-points) to 29 s (10 bands, 2,382 irreducible k-points) on 4 vCPUs (AMD EPYC), summing to 44 s.", "Together these used 6.2 vCPU-hours."]}}